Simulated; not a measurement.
{"formula": "Cu2SnS3", "space_group": "Cc", "property": "a calculation that gave no result", "of": "the paramagnet's gap, local moments and mass enhancement, from its d electrons' repulsion", "method": {"name": "DFT+DMFT, starting from the crystal as relaxed in r²SCAN", "program": "Quantum ESPRESSO 7.5", "settings": {"double_counting": "fixed", "bands": "pbesol", "kelvin": 600, "anion_u": true}, "in_general": "Dynamical mean-field theory solves open d shells' density–density repulsion by quantum Monte Carlo, without magnetic order, spin–orbit coupling or correlations between atoms. It starts from DFT, with a fixed U lowering anions' p levels. U is from linear response (±0.5 eV), and J 70% of the atom's. Gaps are mostly within 1 eV of measurement (Fe₂O₃'s is nearly doubled), γ within about threefold. Some Mott insulators stay metallic. This calculation starts from PBEsol's bands. In our tests its gaps on r²SCAN's and PBEsol's bands differed by up to about 0.8 eV, either way. On r²SCAN's its γ was lower in 9 of 10 metals, typically by 15%, and so further below measurement in 8. On r²SCAN's bands over a third of the high-spin oxides of Mn, Fe and Co didn't settle, and so got no values. On PBEsol's, the fluoride MnF₂'s gap is 2 to 4 eV too narrow. Quantum ESPRESSO gives the bands and U. TRIQS gives the orbitals and lattice sums, and w2dynamics the Monte Carlo, which TRIQS repeats. Our own scripts run the loop, fit the self-energy, and derive gaps, masses and γ."}, "notes": ["Its times may leave out other runs that it had begun."], "structure": {"cell": {"a": 6.642, "b": 11.502, "c": 6.665, "beta": 109.64}, "sites": [["Cu", "4a", 0, 0.0819, 0], ["Cu", "4a", 0.0098, 0.2477, 0.4995], ["Sn", "4a", 0.0211, 0.4072, 0.0168], ["S", "4a", 0.371, 0.0904, 0.1171], ["S", "4a", 0.3756, 0.2606, 0.6352], ["S", "4a", 0.4062, 0.4155, 0.1353]], "relaxed_in": "r²SCAN", "starting_structure": "a measured one from the Crystallography Open Database"}, "notes_on_the_results": {"notes": ["In PBEsol without spin, the d shells of Cu1 and Cu2 have under 0.15 states in the nearest 1.5 eV of the filled bands or of the empty ones. That is this method's cut-off, so it finds no open shell to correlate."]}, "run_times": {"this_calculation": ["Quantum ESPRESSO, PBEsol ground state with its orbital projections (12 atoms): 21 s on 16 vCPUs (Intel Xeon)."]}}